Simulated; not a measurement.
{"formula": "CuGeTe4", "space_group": "C2/m", "property": "Bader charges", "method": {"name": "r²SCAN+rVV10, with Bader's analysis of the density", "program": "our DFT code", "known_error": "In our tests on over 100 crystals, our DFT code's and VASP's mean charges of an element differed by 0.01 e in the median, and by about 0.3 e at most, in perchlorates, where our DFT code's match a calculation with all the electrons."}, "notes": ["A Bader charge is not an oxidation state: in a salt it's usually smaller, and in an alloy it also counts how the atoms share the space.", "Our own script averages the atoms' charges, and gives any maximum of the density on a bond between two like atoms of a non-metal or metalloid to those atoms.", "Electrons between the atoms, as in an electride, count as an atom's unless the density has a maximum there.", "The values leave out spin–orbit coupling."], "structure": {"cell": {"a": 12.665, "b": 4.086, "c": 7.015, "beta": 123.88}, "sites": [["Cu", "2a", 0, 0, 0], ["Ge", "2d", 0, 0.5, 0.5], ["Te", "4i", 0.1421, 0, 0.8266], ["Te", "4i", 0.3571, 0, 0.7]], "relaxed_in": "r²SCAN+rVV10", "starting_structure": "a calculated one from the Alexandria database"}, "values": {"mean_charges_e": {"Cu": 0.22, "Ge": 0.32, "Te": -0.13}, "mean_basin_volumes_Å3": {"Cu": 14.0, "Ge": 18.5, "Te": 29.6}}, "ground_state": {"method": "r²SCAN+rVV10", "program": "our DFT code", "energy_above_hull_meV_per_atom": 98, "magnetic_order": "none"}, "run_times": {"this_property": ["Our DFT code, r²SCAN+rVV10 single point with Bader charges (6 atoms, 576 k-points): 7 s on 16 vCPUs (AMD EPYC)."]}}